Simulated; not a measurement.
{"formula": "SrPt3Au9", "space_group": "C2/m", "property": "Bader charges", "method": {"name": "r²SCAN, with Bader's analysis of the density", "program": "our DFT code", "known_error": "In our tests on over 100 crystals, our DFT code's and VASP's mean charges of an element differed by 0.01 e in the median, and by about 0.3 e at most, in perchlorates, where our DFT code's match a calculation with all the electrons."}, "notes": ["Sites are numbered by element in the order of the structure's list, and are given only where an element's atoms differ by 0.05 e or more.", "A Bader charge is not an oxidation state: in a salt it's usually smaller, and in an alloy it also counts how the atoms share the space.", "Our own script averages the atoms' charges, and gives any maximum of the density on a bond between two like atoms of a non-metal or metalloid to those atoms.", "Electrons between the atoms, as in an electride, count as an atom's unless the density has a maximum there.", "The values leave out spin–orbit coupling."], "values": {"mean_charges_e": {"Sr": 1.52, "Pt": -0.21, "Au": -0.1}, "charges_of_unlike_sites_e": {"Au1": -0.1, "Au2": -0.13, "Au3": -0.07}, "mean_basin_volumes_Å3": {"Sr": 17.5, "Pt": 17.8, "Au": 19.3}}, "structure": {"cell": {"a": 5.67, "b": 13.194, "c": 7.06, "beta": 112.36}, "sites": [["Sr", "2a", 0, 0, 0], ["Pt", "2c", 0, 0, 0.5], ["Pt", "4e", 0.25, 0.25, 0], ["Au", "2d", 0, 0.5, 0.5], ["Au", "8j", 0.1104, 0.3898, 0.2189], ["Au", "8j", 0.1529, 0.1724, 0.3403]], "relaxed_in": "r²SCAN", "starting_structure": "a calculated one from the Alexandria database"}, "ground_state": {"method": "r²SCAN", "program": "our DFT code", "energy_above_hull_meV_per_atom": 24, "magnetic_order": "none"}, "run_times": {"this_property": ["Our DFT code, r²SCAN single point with Bader charges (13 atoms, 420 k-points): 37 s on 16 vCPUs (Intel Xeon)."]}}